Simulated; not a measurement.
{"formula": "Sr5(BO3)3Cl", "space_group": "C222_1", "property": "infrared spectrum", "method": {"name": "r²SCAN, from the harmonic vibrations at Γ and the Born charges", "program": "dft", "known_error": "In our tests of r²SCAN on 200 measured infrared and Raman lines of 41 crystals, half of the frequencies were within 1.6% and nine in ten within 7%, soft ones worst, but no intensity was compared with a measurement."}, "notes": ["By symmetry, the optical modes are 24A, seen in Raman spectra alone; and 29B1 + 26B2 + 26B3, seen in both Raman and infrared spectra.", "Only a few kinds of bond are examined in naming a mode's motion, so it may also stretch others.", "The lines are at their harmonic, transverse frequencies. Stability away from Γ wasn't calculated. Intensities are areas, averaged over directions and for a mole of the formula as it's written. A relative one has the largest as 100, and is null where symmetry forbids the line. Brackets give the direction of the field that is absorbed. Only the main shares of the kinetic energy are given.", "The remaining notes are on the crystal's structure and ground state.", "The gap in r²SCAN is typically 20 to 30% too narrow, by our tests."], "values": {"infrared_active_lines": 81, "strongest_line_cm-1": 1200, "its_intensity_km_per_mol": 2821, "total_intensity_km_per_mol": 11497, "highest_polar_longitudinal_frequency_cm-1": 1357, "lines": [{"frequency_cm-1": 66, "symmetry": "B2 (∥ b)", "relative_intensity": 1, "raman_active": true, "kinetic_energy": "Sr 52%, O 44%"}, {"frequency_cm-1": 73, "symmetry": "B3 (∥ a)", "relative_intensity": 0, "raman_active": true, "kinetic_energy": "Sr 74%, O 16%"}, {"frequency_cm-1": 76, "symmetry": "B1 (∥ c)", "relative_intensity": 0, "raman_active": true, "kinetic_energy": "Sr 73%, O 24%"}, {"frequency_cm-1": 78, "symmetry": "B1 (∥ c)", "relative_intensity": 0, "raman_active": true, "kinetic_energy": "Sr 71%, O 20%"}, {"frequency_cm-1": 83, "symmetry": "B3 (∥ a)", "relative_intensity": 0, "raman_active": true, "kinetic_energy": "Sr 67%, O 29%"}, {"frequency_cm-1": 89, "symmetry": "B2 (∥ b)", "relative_intensity": 0, "raman_active": true, "kinetic_energy": "Sr 81%"}, {"frequency_cm-1": 91, "symmetry": "B1 (∥ c)", "relative_intensity": 0, "raman_active": true, "kinetic_energy": "Sr 81%"}, {"frequency_cm-1": 97, "symmetry": "A", "relative_intensity": null, "raman_active": true, "kinetic_energy": "Sr 94%"}, {"frequency_cm-1": 99, "symmetry": "B1 (∥ c)", "relative_intensity": 0, "raman_active": true, "kinetic_energy": "Sr 90%"}, {"frequency_cm-1": 103, "symmetry": "A", "relative_intensity": null, "raman_active": true, "kinetic_energy": "Sr 78%"}, {"frequency_cm-1": 104, "symmetry": "B1 (∥ c)", "relative_intensity": 1, "raman_active": true, "kinetic_energy": "Sr 94%"}, {"frequency_cm-1": 105, "symmetry": "B3 (∥ a)", "relative_intensity": 0, "raman_active": true, "kinetic_energy": "Sr 91%"}, {"frequency_cm-1": 109, "symmetry": "B2 (∥ b)", "relative_intensity": 0, "raman_active": true, "kinetic_energy": "Sr 71%, Cl 16%"}, {"frequency_cm-1": 113, "symmetry": "B3 (∥ a)", "relative_intensity": 0, "raman_active": true, "kinetic_energy": "Sr 79%, O 16%"}, {"frequency_cm-1": 117, "symmetry": "A", "relative_intensity": null, "raman_active": true, "kinetic_energy": "Sr 62%, Cl 30%"}, {"frequency_cm-1": 124, "symmetry": "B2 (∥ b)", "relative_intensity": 0, "raman_active": true, "kinetic_energy": "Sr 78%, O 20%"}, {"frequency_cm-1": 128, "symmetry": "A", "relative_intensity": null, "raman_active": true, "kinetic_energy": "Sr 81%"}, {"frequency_cm-1": 131, "symmetry": "B3 (∥ a)", "relative_intensity": 0, "raman_active": true, "kinetic_energy": "Sr 44%, Cl 36%, O 18%"}, {"frequency_cm-1": 133, "symmetry": "B2 (∥ b)", "relative_intensity": 3, "raman_active": true, "kinetic_energy": "Sr 64%, O 21%, Cl 16%"}, {"frequency_cm-1": 135, "symmetry": "B1 (∥ c)", "relative_intensity": 0, "raman_active": true, "kinetic_energy": "Sr 60%, O 20%, Cl 18%"}, {"frequency_cm-1": 140, "symmetry": "A", "relative_intensity": null, "raman_active": true, "kinetic_energy": "Sr 56%, Cl 36%"}, {"frequency_cm-1": 146, "symmetry": "B1 (∥ c)", "relative_intensity": 1, "raman_active": true, "kinetic_energy": "Sr 41%, Cl 41%, O 17%"}, {"frequency_cm-1": 148, "symmetry": "B3 (∥ a)", "relative_intensity": 2, "raman_active": true, "kinetic_energy": "Sr 76%, Cl 16%"}, {"frequency_cm-1": 150, "symmetry": "B2 (∥ b)", "relative_intensity": 0, "raman_active": true, "kinetic_energy": "Sr 67%, O 22%"}, {"frequency_cm-1": 155, "symmetry": "B2 (∥ b)", "relative_intensity": 0, "raman_active": true, "kinetic_energy": "Sr 52%, Cl 35%"}, {"frequency_cm-1": 157, "symmetry": "A", "relative_intensity": null, "raman_active": true, "kinetic_energy": "O 40%, Sr 34%, Cl 19%"}, {"frequency_cm-1": 160, "symmetry": "B3 (∥ a)", "relative_intensity": 0, "raman_active": true, "kinetic_energy": "Sr 65%, O 18%, Cl 16%"}, {"frequency_cm-1": 161, "symmetry": "B1 (∥ c)", "relative_intensity": 0, "raman_active": true, "kinetic_energy": "Sr 65%, O 20%"}, {"frequency_cm-1": 168, "symmetry": "B3 (∥ a)", "relative_intensity": 1, "raman_active": true, "kinetic_energy": "O 61%, Sr 27%"}, {"frequency_cm-1": 172, "symmetry": "B1 (∥ c)", "relative_intensity": 2, "raman_active": true, "kinetic_energy": "O 50%, Sr 39%"}, {"frequency_cm-1": 173, "symmetry": "B2 (∥ b)", "relative_intensity": 0, "raman_active": true, "kinetic_energy": "O 84%", "motion": "turns BO₃ groups"}, {"frequency_cm-1": 176, "symmetry": "B1 (∥ c)", "relative_intensity": 1, "raman_active": true, "kinetic_energy": "O 52%, Sr 22%, Cl 19%"}, {"frequency_cm-1": 176, "symmetry": "A", "relative_intensity": null, "raman_active": true, "kinetic_energy": "O 71%, Sr 21%"}, {"frequency_cm-1": 177, "symmetry": "B2 (∥ b)", "relative_intensity": 0, "raman_active": true, "kinetic_energy": "Sr 77%, O 21%"}, {"frequency_cm-1": 179, "symmetry": "B3 (∥ a)", "relative_intensity": 0, "raman_active": true, "kinetic_energy": "O 53%, Sr 33%"}, {"frequency_cm-1": 182, "symmetry": "B1 (∥ c)", "relative_intensity": 0, "raman_active": true, "kinetic_energy": "Sr 61%, O 23%"}, {"frequency_cm-1": 183, "symmetry": "A", "relative_intensity": null, "raman_active": true, "kinetic_energy": "Sr 89%"}, {"frequency_cm-1": 193, "symmetry": "B1 (∥ c)", "relative_intensity": 9, "raman_active": true, "kinetic_energy": "O 75%, Sr 17%"}, {"frequency_cm-1": 194, "symmetry": "B3 (∥ a)", "relative_intensity": 0, "raman_active": true, "kinetic_energy": "O 55%, Sr 42%"}, {"frequency_cm-1": 196, "symmetry": "B2 (∥ b)", "relative_intensity": 28, "raman_active": true, "kinetic_energy": "O 67%, Sr 22%", "motion": "shifts BO₃ groups"}, {"frequency_cm-1": 201, "symmetry": "A", "relative_intensity": null, "raman_active": true, "kinetic_energy": "O 64%, Sr 34%"}, {"frequency_cm-1": 202, "symmetry": "B1 (∥ c)", "relative_intensity": 0, "raman_active": true, "kinetic_energy": "O 70%, Sr 16%"}, {"frequency_cm-1": 206, "symmetry": "B3 (∥ a)", "relative_intensity": 14, "raman_active": true, "kinetic_energy": "O 67%, Sr 22%"}, {"frequency_cm-1": 211, "symmetry": "A", "relative_intensity": null, "raman_active": true, "kinetic_energy": "O 86%", "motion": "turns BO₃ groups"}, {"frequency_cm-1": 217, "symmetry": "B3 (∥ a)", "relative_intensity": 3, "raman_active": true, "kinetic_energy": "Sr 36%, O 34%, Cl 26%"}, {"frequency_cm-1": 219, "symmetry": "B1 (∥ c)", "relative_intensity": 9, "raman_active": true, "kinetic_energy": "O 52%, Sr 26%, Cl 15%"}, {"frequency_cm-1": 219, "symmetry": "B2 (∥ b)", "relative_intensity": 0, "raman_active": true, "kinetic_energy": "O 83%", "motion": "turns BO₃ groups"}, {"frequency_cm-1": 227, "symmetry": "A", "relative_intensity": null, "raman_active": true, "kinetic_energy": "O 78%, B 15%", "motion": "shifts BO₃ groups"}, {"frequency_cm-1": 228, "symmetry": "B1 (∥ c)", "relative_intensity": 4, "raman_active": true, "kinetic_energy": "O 81%", "motion": "turns BO₃ groups"}, {"frequency_cm-1": 231, "symmetry": "B2 (∥ b)", "relative_intensity": 5, "raman_active": true, "kinetic_energy": "O 80%"}, {"frequency_cm-1": 232, "symmetry": "B3 (∥ a)", "relative_intensity": 1, "raman_active": true, "kinetic_energy": "O 70%, Sr 19%"}, {"frequency_cm-1": 237, "symmetry": "B2 (∥ b)", "relative_intensity": 0, "raman_active": true, "kinetic_energy": "O 79%", "motion": "shifts BO₃ groups"}, {"frequency_cm-1": 239, "symmetry": "B1 (∥ c)", "relative_intensity": 5, "raman_active": true, "kinetic_energy": "O 42%, Sr 26%, Cl 25%"}, {"frequency_cm-1": 245, "symmetry": "B1 (∥ c)", "relative_intensity": 0, "raman_active": true, "kinetic_energy": "O 77%", "motion": "turns BO₃ groups"}, {"frequency_cm-1": 247, "symmetry": "B3 (∥ a)", "relative_intensity": 1, "raman_active": true, "kinetic_energy": "Cl 41%, O 31%, Sr 23%"}, {"frequency_cm-1": 248, "symmetry": "A", "relative_intensity": null, "raman_active": true, "kinetic_energy": "O 86%", "motion": "shifts BO₃ groups"}, {"frequency_cm-1": 255, "symmetry": "B1 (∥ c)", "relative_intensity": 0, "raman_active": true, "kinetic_energy": "O 77%"}, {"frequency_cm-1": 256, "symmetry": "B3 (∥ a)", "relative_intensity": 1, "raman_active": true, "kinetic_energy": "O 79%"}, {"frequency_cm-1": 260, "symmetry": "B2 (∥ b)", "relative_intensity": 0, "raman_active": true, "kinetic_energy": "O 77%, B 20%", "motion": "shifts BO₃ groups"}, {"frequency_cm-1": 260, "symmetry": "A", "relative_intensity": null, "raman_active": true, "kinetic_energy": "O 67%, Sr 23%", "motion": "shifts BO₃ groups"}, {"frequency_cm-1": 262, "symmetry": "B2 (∥ b)", "relative_intensity": 0, "raman_active": true, "kinetic_energy": "O 76%", "motion": "shifts BO₃ groups"}, {"frequency_cm-1": 264, "symmetry": "B3 (∥ a)", "relative_intensity": 15, "raman_active": true, "kinetic_energy": "O 65%, Sr 21%"}, {"frequency_cm-1": 288, "symmetry": "B1 (∥ c)", "relative_intensity": 0, "raman_active": true, "kinetic_energy": "O 84%"}, {"frequency_cm-1": 294, "symmetry": "A", "relative_intensity": null, "raman_active": true, "kinetic_energy": "O 90%", "motion": "turns BO₃ groups"}, {"frequency_cm-1": 301, "symmetry": "B2 (∥ b)", "relative_intensity": 0, "raman_active": true, "kinetic_energy": "O 83%", "motion": "shifts BO₃ groups"}, {"frequency_cm-1": 303, "symmetry": "A", "relative_intensity": null, "raman_active": true, "kinetic_energy": "O 92%", "motion": "turns BO₃ groups"}, {"frequency_cm-1": 309, "symmetry": "B1 (∥ c)", "relative_intensity": 6, "raman_active": true, "kinetic_energy": "O 81%", "motion": "turns BO₃ groups"}, {"frequency_cm-1": 327, "symmetry": "B2 (∥ b)", "relative_intensity": 0, "raman_active": true, "kinetic_energy": "O 84%"}, {"frequency_cm-1": 331, "symmetry": "B3 (∥ a)", "relative_intensity": 0, "raman_active": true, "kinetic_energy": "O 80%", "motion": "turns BO₃ groups"}, {"frequency_cm-1": 581, "symmetry": "A", "relative_intensity": null, "raman_active": true, "kinetic_energy": "O 91%", "motion": "bends BO₃ groups"}, {"frequency_cm-1": 581, "symmetry": "B1 (∥ c)", "relative_intensity": 0, "raman_active": true, "kinetic_energy": "O 90%", "motion": "bends BO₃ groups"}, {"frequency_cm-1": 584, "symmetry": "B1 (∥ c)", "relative_intensity": 0, "raman_active": true, "kinetic_energy": "O 90%", "motion": "bends BO₃ groups"}, {"frequency_cm-1": 586, "symmetry": "B2 (∥ b)", "relative_intensity": 0, "raman_active": true, "kinetic_energy": "O 91%", "motion": "bends BO₃ groups"}, {"frequency_cm-1": 589, "symmetry": "B3 (∥ a)", "relative_intensity": 0, "raman_active": true, "kinetic_energy": "O 90%", "motion": "bends BO₃ groups"}, {"frequency_cm-1": 595, "symmetry": "B3 (∥ a)", "relative_intensity": 1, "raman_active": true, "kinetic_energy": "O 90%", "motion": "bends BO₃ groups"}, {"frequency_cm-1": 597, "symmetry": "B1 (∥ c)", "relative_intensity": 0, "raman_active": true, "kinetic_energy": "O 92%", "motion": "bends BO₃ groups"}, {"frequency_cm-1": 598, "symmetry": "B2 (∥ b)", "relative_intensity": 0, "raman_active": true, "kinetic_energy": "O 93%", "motion": "bends BO₃ groups"}, {"frequency_cm-1": 600, "symmetry": "B3 (∥ a)", "relative_intensity": 1, "raman_active": true, "kinetic_energy": "O 92%", "motion": "bends BO₃ groups"}, {"frequency_cm-1": 601, "symmetry": "A", "relative_intensity": null, "raman_active": true, "kinetic_energy": "O 91%", "motion": "bends BO₃ groups"}, {"frequency_cm-1": 603, "symmetry": "B2 (∥ b)", "relative_intensity": 0, "raman_active": true, "kinetic_energy": "O 93%", "motion": "bends BO₃ groups"}, {"frequency_cm-1": 608, "symmetry": "A", "relative_intensity": null, "raman_active": true, "kinetic_energy": "O 90%", "motion": "bends BO₃ groups"}, {"frequency_cm-1": 749, "symmetry": "B1 (∥ c)", "relative_intensity": 8, "raman_active": true, "kinetic_energy": "B 79%, O 21%", "motion": "bends BO₃ groups"}, {"frequency_cm-1": 749, "symmetry": "A", "relative_intensity": null, "raman_active": true, "kinetic_energy": "B 79%, O 21%", "motion": "bends BO₃ groups"}, {"frequency_cm-1": 759, "symmetry": "B3 (∥ a)", "relative_intensity": 0, "raman_active": true, "kinetic_energy": "B 78%, O 22%", "motion": "bends BO₃ groups"}, {"frequency_cm-1": 761, "symmetry": "B2 (∥ b)", "relative_intensity": 0, "raman_active": true, "kinetic_energy": "B 77%, O 22%", "motion": "bends BO₃ groups"}, {"frequency_cm-1": 768, "symmetry": "B1 (∥ c)", "relative_intensity": 0, "raman_active": true, "kinetic_energy": "B 82%, O 17%", "motion": "bends BO₃ groups"}, {"frequency_cm-1": 770, "symmetry": "B2 (∥ b)", "relative_intensity": 11, "raman_active": true, "kinetic_energy": "B 82%, O 18%", "motion": "bends BO₃ groups"}, {"frequency_cm-1": 916, "symmetry": "B3 (∥ a)", "relative_intensity": 0, "raman_active": true, "kinetic_energy": "O 99%", "motion": "stretches B–O symmetrically"}, {"frequency_cm-1": 919, "symmetry": "B1 (∥ c)", "relative_intensity": 0, "raman_active": true, "kinetic_energy": "O 99%", "motion": "stretches B–O symmetrically"}, {"frequency_cm-1": 920, "symmetry": "A", "relative_intensity": null, "raman_active": true, "kinetic_energy": "O 99%", "motion": "stretches B–O symmetrically"}, {"frequency_cm-1": 920, "symmetry": "B2 (∥ b)", "relative_intensity": 0, "raman_active": true, "kinetic_energy": "O 99%", "motion": "stretches B–O symmetrically"}, {"frequency_cm-1": 923, "symmetry": "B3 (∥ a)", "relative_intensity": 0, "raman_active": true, "kinetic_energy": "O 100%", "motion": "stretches B–O symmetrically"}, {"frequency_cm-1": 928, "symmetry": "A", "relative_intensity": null, "raman_active": true, "kinetic_energy": "O 99%", "motion": "stretches B–O symmetrically"}, {"frequency_cm-1": 1194, "symmetry": "A", "relative_intensity": null, "raman_active": true, "kinetic_energy": "B 73%, O 27%", "motion": "stretches B–O antisymmetrically"}, {"frequency_cm-1": 1200, "symmetry": "B3 (∥ a)", "relative_intensity": 100, "raman_active": true, "kinetic_energy": "B 74%, O 26%", "motion": "stretches B–O antisymmetrically"}, {"frequency_cm-1": 1209, "symmetry": "B1 (∥ c)", "relative_intensity": 3, "raman_active": true, "kinetic_energy": "B 73%, O 27%", "motion": "stretches B–O antisymmetrically"}, {"frequency_cm-1": 1222, "symmetry": "A", "relative_intensity": null, "raman_active": true, "kinetic_energy": "B 74%, O 26%", "motion": "stretches B–O antisymmetrically"}, {"frequency_cm-1": 1250, "symmetry": "B3 (∥ a)", "relative_intensity": 3, "raman_active": true, "kinetic_energy": "B 73%, O 27%", "motion": "stretches B–O antisymmetrically"}, {"frequency_cm-1": 1258, "symmetry": "B2 (∥ b)", "relative_intensity": 6, "raman_active": true, "kinetic_energy": "B 72%, O 28%", "motion": "stretches B–O antisymmetrically"}, {"frequency_cm-1": 1262, "symmetry": "B1 (∥ c)", "relative_intensity": 34, "raman_active": true, "kinetic_energy": "B 75%, O 25%", "motion": "stretches B–O antisymmetrically"}, {"frequency_cm-1": 1280, "symmetry": "B3 (∥ a)", "relative_intensity": 16, "raman_active": true, "kinetic_energy": "B 75%, O 25%", "motion": "stretches B–O antisymmetrically"}, {"frequency_cm-1": 1280, "symmetry": "B1 (∥ c)", "relative_intensity": 25, "raman_active": true, "kinetic_energy": "B 74%, O 25%", "motion": "stretches B–O antisymmetrically"}, {"frequency_cm-1": 1282, "symmetry": "B2 (∥ b)", "relative_intensity": 22, "raman_active": true, "kinetic_energy": "B 74%, O 26%", "motion": "stretches B–O antisymmetrically"}, {"frequency_cm-1": 1295, "symmetry": "A", "relative_intensity": null, "raman_active": true, "kinetic_energy": "B 74%, O 26%", "motion": "stretches B–O antisymmetrically"}, {"frequency_cm-1": 1305, "symmetry": "B2 (∥ b)", "relative_intensity": 52, "raman_active": true, "kinetic_energy": "B 74%, O 26%", "motion": "stretches B–O antisymmetrically"}]}, "structure": {"cell": {"a": 10.015, "b": 14.205, "c": 7.429}, "sites": [["Sr", "4a", 0.2391, 0, 0], ["Sr", "4b", 0, 0.3655, 0.25], ["Sr", "4b", 0, 0.6378, 0.25], ["Sr", "8c", 0.1333, 0.1284, 0.5633], ["B", "4a", 0.6298, 0, 0], ["B", "8c", 0.1971, 0.212, 0.971], ["O", "4a", 0.4909, 0, 0], ["O", "8c", 0.1178, 0.1471, 0.8852], ["O", "8c", 0.1459, 0.2994, 0.0135], ["O", "8c", 0.1703, 0.3097, 0.5105], ["O", "8c", 0.1957, 0.4997, 0.1624], ["Cl", "4b", 0, 0.0528, 0.25]], "relaxed_in": "r²SCAN", "starting_structure": "a measured one from the Crystallography Open Database"}, "ground_state": {"method": "r²SCAN", "program": "dft", "energy_above_hull_meV_per_atom": 0, "magnetic_order": "none"}, "notes_on_the_results": {"notes": ["The Born charges, as means over directions and each element's atoms, are 2.45 for Sr, 1.96 for B, −1.89 for O and −1.17 for Cl. A line's dipole needn't follow from the mean Born charges, since their principal values run from 0.36 to 2.85 for B and from −2.72 to −1.21 for O."]}, "run_times": {"this_property": ["r²SCAN DFPT Γ-point phonons, permittivity and Born charges with their ground state (36 atoms, 3×3×3 k-mesh, further k-points of its own for the field's response): 7.0 min on 16 vCPUs (Intel Xeon)."]}}